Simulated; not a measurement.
{"formula": "NaTiSnCl6", "space_group": "C2/c", "property": "magnetic ground state among collinear orders", "method": {"name": "r²SCAN+U+rVV10 (U = 1.4 eV on Ti)", "program": "dft", "known_error": "On oxides and halides with a U in our tests, it told rightly whether a magnet has a net moment or is an antiferromagnet in 158 of 184, missed measured ordered moments by 0.3 μB on average, and gave an order to 10 of 11 that really have none. Its competing phases and elements may have used any of our builds. Put on one zero, their energies agreed within 0.13 meV per atom in nine of ten, but about one magnetic run in fifty ended in another state."}, "notes": ["The moments are spins alone, and a site's is that within a sphere whose radius is about 0.4 of its atom's shortest bond.", "The values with spin–orbit coupling rest on a further run, with no atom moved and the spins started along c. All the others leave it out.", "The crystal's structure is within 0.1 Å of space group P-31c.", "In our tests on five chlorides and bromides, the gap in r²SCAN with a U was up to 1.5 eV too narrow.", "A U can give moments to a compound with one d electron that really has none, as it does the metal SrVO₃, and VO₂, whose ions really pair.", "With a U, an order of the d orbitals can distort a crystal far more than it really does."], "caution": "Some of these results are doubtful; see the notes after them.", "values": {"magnetic_order": "antiferromagnetic", "kind_of_order_is_decided_in_this_method": false, "net_moment_μB_per_formula_unit": 0.0, "site_moments_μB": {"Ti": [0.83, -0.83]}, "with_spin_orbit": {"sizes_of_spin_moments_μB": {"Ti": 0.83}}, "without_it_on_the_same_k_points": {"sizes_of_spin_moments_μB": {"Ti": 0.83}}, "list_of_orders": [{"order": "spins opposed in all of the Ti–Ti pairs at 6.67 Å and 1/3 at 7.06 Å", "energy_meV_per_magnetic_atom": -0.3}, {"order": "the ground state's order (spins opposed in none of the Ti–Ti pairs at 6.67 Å and all at 7.06 Å)", "energy_meV_per_magnetic_atom": -0.2}, {"order": "spins opposed in none of the Ti–Ti pairs at 6.67 Å and half at 7.06 Å", "energy_meV_per_magnetic_atom": -0.1}, {"order": "spins opposed in half of the Ti–Ti pairs at 6.67 Å and half at 7.06 Å", "energy_meV_per_magnetic_atom": -0.1}, {"order": "parallel spins", "energy_meV_per_magnetic_atom": 0}]}, "structure": {"cell": {"a": 6.699, "b": 11.525, "c": 11.831, "beta": 90.05}, "sites": [["Na", "4e", 0, 0.3333, 0.25], ["Ti", "4e", 0, 0.6666, 0.25], ["Sn", "4a", 0, 0, 0], ["Cl", "8f", 0.1439, 0.4833, 0.8704], ["Cl", "8f", 0.1544, 0.1866, 0.8695], ["Cl", "8f", 0.2002, 0.1696, 0.3695]], "relaxed_in": "r²SCAN+U+rVV10 (U = 1.4 eV on Ti)", "starting_structure": "a calculated one from the Alexandria database"}, "ground_state": {"method": "r²SCAN+U+rVV10", "program": "dft", "energy_above_hull_meV_per_atom": 36}, "notes_on_the_results": {"notes": ["By their coarse meshes of k-points, the list's energies can be several meV off.", "The lowest orders that were compared lie within 1 meV per magnetic atom of each other, so in this method the crystal would order only below about 10 K, if at all, unless other pairs of spins couple more strongly.", "The crystal's relaxation began in space group P-31c with 18 atoms in the primitive cell, and didn't keep that symmetry.", "The magnetic order is undecided, since the lowest states are too close to rank with confidence. One of them has a net moment of 1.0 μB per formula unit, and the values are for another. Spins are parallel out to 6.70 Å, and opposed in all of the Ti–Ti pairs at 7.06 Å and in all at 9.70 Å. The spins form alternating (001) layers, 5.9 Å apart. With its spins parallel, the net moment is 1.00 μB per formula unit, which counts the spin outside the spheres too.", "This is the lowest state found from 11 collinear starts. The list's distances and energies, per Ti, are from rougher runs with fewer k-points, on the structure relaxed from parallel spins. With the full k-points, and relaxed only where that promised a gain, this state lies 0.2 meV per Ti below parallel spins. Relaxing this order promised next to no gain, so its structure is the one to which the parallel start relaxed. The order that is lowest in the list has no final run to set against this one, so the pattern of the opposed spins is in doubt. The gap depends on the order: in r²SCAN+U+rVV10 and on the same k-points, another state, with a net moment of 1.0 μB per formula unit, has a gap that is 0.28 eV narrower. The list leaves out further states, from −0.1 up.", "The electrons with a U may settle in several states, and this is the lowest that a search found in this cell. The orbitals with a U have less symmetry than the starting structure, and the atoms were free to follow. A run that starts from free atoms' orbitals, with high parallel spins, ends instead in a metal. That lies 43 meV per atom above the lowest state that a search of the orbitals finds, with both on a starting guess that a learned potential had relaxed and DFT hadn't."]}}